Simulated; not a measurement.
{"formula": "Ca2B6O11", "space_group": "P2_1/c", "property": "point defect", "of": {"defect": "C on O's site", "site": ["O", "4e", 0.1142, 0.6351, 0.0287]}, "method": {"name": "r²SCAN supercell at one k-point, searched from several starting structures in PBEsol, relaxed in VASP, given its energies by single points in our DFT code, corrected for its size, and set against HSE06's band edges", "program": "VASP 6.6.1 for the supercells' structures, with our DFT code for their energies, our DFT code for the band edges and the permittivity, and pydefect 0.10.1 for the correction", "known_error": "Twenty-four acceptors' levels were 0.26 eV from measured ones on average, and mostly too deep; formation energies were 0.5 eV off for Schottky and Frenkel pairs, nearly all in halides, and a like calculation of neutral oxygen vacancies was 0.8 eV off. All those tests but the oxygen vacancies' had VASP's energies for the supercells, and not our DFT code's. The cells weren't relaxed again in our DFT code, which would usually change the energies only slightly. A capture's relaxation and emission peak are more sensitive to that."}, "notes": ["The remaining notes are on the crystal's structure and ground state.", "The gap in r²SCAN is typically 20 to 30% too narrow, by our tests."], "caution": "Some of these results are doubtful; see the notes after them.", "structure": {"cell": {"a": 8.568, "b": 10.724, "c": 8.631, "beta": 111.31}, "sites": [["Ca", "4e", 0.0251, 0.0085, 0.2814], ["Ca", "4e", 0.4157, 0.1615, 0.6406], ["B", "4e", 0.0092, 0.2495, 0.9881], ["B", "4e", 0.196, 0.237, 0.3073], ["B", "4e", 0.24, 0.6157, 0.6212], ["B", "4e", 0.2852, 0.6554, 0.1006], ["B", "4e", 0.287, 0.0635, 0.9599], ["B", "4e", 0.4163, 0.08, 0.267], ["O", "4e", 0.0709, 0.1988, 0.1543], ["O", "4e", 0.0803, 0.6527, 0.6261], ["O", "4e", 0.1142, 0.6351, 0.0287], ["O", "4e", 0.1437, 0.195, 0.4448], ["O", "4e", 0.2199, 0.5506, 0.463], ["O", "4e", 0.2239, 0.1241, 0.8075], ["O", "4e", 0.326, 0.5352, 0.7647], ["O", "4e", 0.3458, 0.7264, 0.6376], ["O", "4e", 0.362, 0.1803, 0.3462], ["O", "4e", 0.3983, 0.5582, 0.1378], ["O", "4e", 0.3997, 0.1189, 0.0959]], "relaxed_in": "r²SCAN", "starting_structure": "a calculated one from the Materials Project"}, "values": {"host_band_gap_eV": 7.52, "stable_charges": [4, 2, 1, 0, -1, -2], "further_charges_may_be_stable": true, "transition_levels": [{"charges": "+4/+2", "above_valence_band_eV": 0.87, "below_conduction_band_eV": 6.65}, {"charges": "+2/+1", "above_valence_band_eV": 2.36, "below_conduction_band_eV": 5.16}, {"charges": "+1/0", "above_valence_band_eV": 2.66, "below_conduction_band_eV": 4.86}, {"charges": "0/-1", "above_valence_band_eV": 3.56, "below_conduction_band_eV": 3.96}, {"charges": "-1/-2", "above_valence_band_eV": 5.12, "below_conduction_band_eV": 2.41}], "formation_energy_with_fermi_level_at_valence_band_top_eV": {"+4": null, "+3": null, "+2": null, "+1": 1.44, "0": 4.1, "-1": 7.67, "-2": 12.78}, "formation_energy_with_fermi_level_in_mid_gap_eV": 3.91, "growth_for_these_energies": {"favours_the_defect": "most", "chemical_potentials_from_elements_at_0_K_eV": {"C": 0.0, "O": -4.29}, "in_equilibrium_with": ["elemental C", "solid CaB₂O₄ from the Materials Project", "solid B₆O from the Materials Project"]}, "unpaired_electrons": {"+4": 0, "+2": null, "+1": 1, "0": 2, "-1": 1, "-2": 0}}, "ground_state": {"method": "r²SCAN", "program": "our DFT code", "energy_above_hull_meV_per_atom": 0, "magnetic_order": "none"}, "notes_on_the_results": {"notes": ["Charges from +4 to −2 were calculated, in a supercell of 76 atoms whose images lie 8.6 Å apart. There, at one mean-value k-point, away from Γ, VASP relaxed 26 defect structures with PBEsol, and then, with r²SCAN, the best at each charge that the defect held. A relaxation stops, often at its first step in the second functional, once it is predicted to gain under 4 meV more in the first or 8 meV in the second, and that gain is counted. One that runs out of steps may have up to 50 meV left. The size correction (after Kumagai and Oba) uses a static permittivity of 6.6 to 7.3 by axis. Of three sites it is on the one that is lowest at a charge of −2, by 0.32 and 0.85 eV in PBEsol. Its other charges were started only there, and on another site its levels may differ. Of the eleven sites that O has, only three were calculated.", "Aligned by the mean electrostatic potential, HSE06's valence-band top lies 0.86 eV below r²SCAN's, and its conduction-band bottom 0.35 eV above r²SCAN's, whose gap is 6.31 eV with the supercell's settings. Unless it is said below, a deep level stays put while those edges move, so its depth changes by that edge's shift.", "The formation energies and levels are from single points in our DFT code with r²SCAN, at the same k-point, on the structures that VASP relaxed: the perfect cell's and the defect's at charges of +4, +3, +2, +1, 0, −1 and −2. The elements' energies are our DFT code's too, as the chemical potentials are. The structures, the spins, the orbitals that decide which states count and the relaxation that follows a capture are VASP's. So are r²SCAN's own gap and band edges above, and the energy by which the perfect crystal traps a carrier, which therefore compares only roughly with the energies here.", "The level (+4/+2) takes more than one electron at once, but a charge between may be stable, so a negative U isn't shown.", "At a charge of −2, it has 2 B at 1.44 to 1.56 Å, where O had 2 B at 1.38 to 1.60 Å. At a charge of −1, with one unpaired electron and 63% of the atoms' spin on one C, it has 2 B at 1.51 to 1.59 Å, where O had 2 B at 1.38 to 1.60 Å. At a charge of 0, with two unpaired electrons and 72% of the atoms' spin on one C, it has 2 B at 1.52 to 1.61 Å, where O had 2 B at 1.38 to 1.60 Å. At a charge of +1, with one unpaired electron and 71% of the atoms' spin on one C and one O, it has 1 O at 1.33 Å and 2 B at 1.52 Å, where O had 2 B at 1.38 to 1.60 Å, and one O atom has moved 2.4 Å off its site. At a charge of +2, it has 1 O at 1.26 Å and 2 B at 1.55 to 1.58 Å, where O had 2 B at 1.38 to 1.60 Å, and lies 0.4 Å off the site, and one O atom has moved 2.4 Å towards the defect's site.", "Where this defect's charge is +4, +3, +2 or +1, an atom has left its site, or a carrier lies some way off, so the defect has no clear centre. The size correction's point charge is then put at whichever of several places, among the defect's parts, makes the correction largest. One point charge describes so extended a defect only roughly, so those energies and their levels are less sure.", "O₂ is taken as no richer than at 1000 K and 1 bar, and all else is at 0 K. With the Fermi level near enough to the valence-band top, or less than 1.13 eV below the conduction-band bottom, its energy may be below zero, and if so it would form until it had pushed the Fermi level back.", "The size correction reaches 4.5 eV, so the energy at a charge of +4 and +3 is less sure. By this method, the last hole at a charge of +4 is bound hardly more deeply, if at all, than one that traps itself in the perfect crystal, which gains 0.97 eV with its self-interaction avoided. So it may belong or pass to the host, and that charge may not be stable. Its structure at a charge of +4 isn't described here, and may differ by bonds that are broken or made. No charge more positive than +4 was calculated, though it may reach one, so a level may be missing, and the formation energy too high. Each charge's spin was chosen at a k-point that splits degenerate levels, and in PBEsol unless another came close there, so a higher one may be the true one. Only the nearest neighbours are listed, so longer bonds may be left out. HSE06 often makes so wide a gap too narrow, by a few tenths of an eV or, in the widest, by over 2 eV, so levels may lie further from one edge or both than is given, and one just inside the true gap may be missed. The edges' error also passes into the formation energies of charged states, and of those with a shallow or localised carrier.", "At one or more charges, the potentials at the distant atoms, on which the correction for the supercell's size is aligned, disagree among themselves. So that correction is unusually uncertain there, and the values that it's likeliest to spoil aren't given.", "With two or more holes, this defect may have a lower structure than the search found, since the atoms around it can then bond or move in more ways than were tried. So the values that this is likeliest to change aren't given, and the others are for the structures that were found."]}, "run_times": {"this_property": ["Our DFT code, r²SCAN single point (76 atoms, 16 k-points): 23 s on 16 vCPUs (Intel Xeon).", "Our DFT code, HSE06 single point (76 atoms, 8 k-points): 2.4 min on 32 vCPUs (Intel Xeon).", "Our DFT code, r²SCAN single point with band energies (76 atoms, 36 k-points, bands at 4 k-points): 23 s on 16 vCPUs (Intel Xeon).", "Our DFT code, r²SCAN DFPT Γ-point phonons, permittivity and Born charges with their ground state (76 atoms, 16 k-points, further k-points of its own for the field's response): 12 min on 16 vCPUs (Intel Xeon).", "pydefect, finite-size charge corrections, 29 runs: 2 to 3 s each on 4 vCPUs, summing to 69 s.", "Our DFT code, r²SCAN single point, 8 runs (76 atoms, 1 k-point): from 22 s to 77 s (spin-polarised, charged cell) on 4 vCPUs (Intel Xeon), summing to 5.6 min.", "Its runs, timed or not, include those on the perfect crystal, and any on an element, but not those behind its hull of competing phases."]}}